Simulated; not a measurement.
{"material": "amorphous SiO₂/largely crystalline HfO₂ with an oxide layer of 50% Ba and 50% Ta", "family": "dipole layers between amorphous silica and largely crystalline hafnia", "design": {"dopant": "Ta", "codopant": "Ba", "share": 50}, "added_cations_1e14_per_cm2": {"Ba": 3.63, "Ta": 3.63}, "method": "Learned potentials made this structure. NEP89 quenched the two films, and PET-MAD relaxed them, and then, with every mass set to 25 u, melted the middle of the stack at 5000 K, held it at 3200 K for 4.5 ps, cooled it to 1400 K in 9 ps and then to 100 K, and relaxed it. r²SCAN at 500 eV (PAW, Γ point, dipole correction) then relaxed it for up to 12 steps, towards 0.12 eV/Å. Atoms tagged 0 stayed where the potentials put them, and those tagged 2 moved as one body. The undoped stacks' and crystalline oxides' values were calculated beforehand in the DFT code, with the same PAW files. A threshold shift is the vacuum step of a blank, which is the same stack with a layer of HfO₂, less this stack's.", "check_against_measurements": "This method missed its check: for six elements, differences between mean shifts were 0.32 V off, where 0.25 was allowed and predicting no change gives 0.44. That supports a large change's direction, and not its size. The other quantities are unchecked. No measured shift was compared for Ba.", "limits": "There is no silicon channel, gate metal or fixed charge, and the layer was put at the interface by hand. The potentials have no explicit long-range electrostatics. PET-MAD's energies favour large dipoles more than r²SCAN's do, so it probably exaggerates differences between layers. The slab's free faces can set its gap. The melt's height is fixed by an assumed volume for each oxide, which the added thickness mostly repeats.", "note": "This is one small glass. Its step scatters from glass to glass by 0.6 to 1.2 V, depending on the layer, so only the mean of many is a prediction. A state's shares are as the DFT code divides it among the atoms, and another division would give other shares.", "zero_of_the_shifts": "The blank only adds HfO₂ to HfO₂, which should shift nothing, yet its vacuum step lies 0.26 ± 0.05 V from that of the stack with no layer, for an unknown cause. So the zero of these shifts is unsure by about that much, and those from the blank were mostly more negative than the measured ones.", "threshold_shift_of_all_cells_V": {"mean": -0.731, "standard_error": 0.082, "cells": 128, "mean_from_the_stack_with_no_layer": -0.466}, "r2SCAN": {"vacuum_step_hafnia_less_silica_eV": -1.888, "slab_gap_eV": 3.152, "highest_filled_state_shares": {"O": 0.95, "Si": 0.04, "Hf": 0.0, "Ba": 0.01, "Ta": 0.0}, "lowest_empty_state_shares": {"O": 0.4, "Si": 0.0, "Hf": 0.59, "Ba": 0.0, "Ta": 0.01}, "threshold_shift_V": 0.972, "largest_force_left_eV_per_angstrom": 0.116, "dopants": {"Ba": {"effective_coordination_number": 5.26, "oxygen_bond_angstrom": 2.677, "share_of_its_oxygens_on_Si": 0.6, "share_of_its_oxygens_on_Hf": 0.45}, "Ta": {"effective_coordination_number": 4.98, "oxygen_bond_angstrom": 1.935, "share_of_its_oxygens_on_Si": 0.25, "share_of_its_oxygens_on_Hf": 0.6}}, "Si_O_Si_bridges": 41, "oxygens_on_one_Si": 14, "O_O_bonds": 0}, "structure_from_the_learned_potentials": {"cell_angstrom": [10.5, 10.5, 30.0], "elements": "O O O O O O O O O O Si O O Si O Si O Si Si Si O O Si O Si Si O O O O O O O O O Si Si Si Si O O O O Si Si Si Si O O O O O O Si O Si Si Si O Si Si O O O Si O O O O O O O O O Hf O O Hf O O O O Hf Hf O Hf Hf O O O O O O O Hf Hf Hf O O O Hf O O O O Hf O O O O O Hf Hf O O O O Hf O O O Hf Hf O O Hf Hf O O O Hf O Hf O O Hf Hf O Hf O Hf O O O Ba O O O O O Ba Ta O O O Ta O Ta O O Ba O Ba O Ta O", "tags": "1111110101100110011011001100011111101000000011001010110101000101010000002122121222221111211211111221122111122212122222112121221122222111112122111111111111111111111111", "positions_angstrom": [[4.787, 4.185, 12.348], [0.072, 4.473, 13.457], [10.223, 8.073, 12.5], [0.672, 0.473, 10.432], [4.329, 6.325, 10.841], [7.436, 1.614, 14.203], [4.453, 9.65, 6.843], [1.42, 10.015, 13.136], [8.537, 1.467, 6.395], [8.536, 6.982, 10.789], [3.819, 5.407, 12.135], [7.376, 3.233, 5.082], [0.946, 4.693, 7.084], [0.766, 2.517, 15.669], [6.126, 0.094, 10.7], [6.876, 3.673, 9.005], [5.668, 2.308, 6.607], [7.135, 9.299, 10.806], [1.39, 1.978, 10.365], [7.638, 4.477, 6.123], [7.662, 4.587, 10.112], [6.96, 2.125, 9.466], [7.037, 1.801, 5.867], [3.736, 7.984, 8.902], [8.099, 1.894, 15.621], [10.017, 10.169, 9.601], [4.227, 7.091, 6.496], [0.634, 2.072, 6.675], [2.06, 8.692, 6.977], [1.81, 7.604, 14.18], [0.98, 3.921, 16.415], [6.134, 8.178, 10.237], [10.229, 8.882, 14.97], [2.239, 5.01, 11.892], [9.497, 7.001, 17.714], [10.15, 5.696, 7.107], [3.158, 6.871, 14.794], [1.544, 3.213, 7.413], [5.978, 0.838, 9.254], [6.539, 0.26, 5.49], [0.088, 8.867, 8.809], [5.784, 6.479, 8.472], [7.687, 3.846, 7.621], [4.573, 2.698, 7.732], [8.679, 7.525, 12.339], [4.964, 7.211, 9.679], [0.469, 8.68, 7.227], [9.09, 5.178, 5.982], [8.224, 6.483, 13.42], [5.279, 3.87, 8.647], [7.568, 8.818, 12.313], [10.352, 9.984, 6.451], [0.663, 2.826, 11.524], [0.656, 8.678, 13.709], [9.738, 0.863, 8.582], [0.719, 4.4, 12.038], [5.798, 6.813, 6.865], [8.994, 5.594, 10.104], [4.536, 1.378, 8.688], [9.944, 0.983, 6.981], [3.575, 8.362, 7.313], [3.999, 0.654, 13.65], [6.461, 5.6, 6.036], [9.657, 2.386, 15.499], [6.073, 9.755, 6.706], [1.596, 2.24, 14.274], [9.519, 5.755, 8.6], [6.605, 8.215, 6.554], [3.15, 3.108, 7.072], [6.627, 10.364, 8.122], [1.504, 2.949, 9.0], [10.481, 7.232, 6.71], [4.632, 1.361, 23.101], [1.068, 5.138, 19.109], [1.13, 8.082, 24.491], [1.128, 9.336, 22.908], [8.439, 7.057, 20.269], [6.379, 5.497, 23.39], [4.03, 7.918, 15.746], [1.132, 6.61, 23.103], [6.378, 4.122, 24.861], [8.126, 9.338, 22.908], [9.88, 5.499, 23.39], [4.632, 2.83, 24.492], [3.702, 2.835, 17.063], [1.031, 3.67, 20.597], [7.74, 8.709, 20.955], [9.976, 5.25, 21.202], [8.13, 6.613, 23.1], [7.954, 4.988, 18.785], [8.197, 9.892, 19.353], [1.133, 4.084, 22.911], [6.244, 5.386, 21.255], [3.32, 6.337, 18.26], [2.54, 4.575, 17.528], [1.065, 9.895, 20.765], [4.068, 8.15, 17.764], [2.882, 1.682, 24.918], [2.88, 4.123, 24.869], [1.96, 2.97, 18.875], [8.09, 1.364, 20.497], [9.875, 1.684, 24.918], [2.882, 6.934, 24.918], [6.762, 2.836, 20.925], [6.522, 0.077, 21.282], [5.64, 2.62, 17.754], [4.879, 4.188, 19.135], [6.379, 9.374, 24.866], [8.13, 1.366, 23.092], [4.63, 6.612, 23.099], [5.582, 0.727, 16.858], [9.878, 0.248, 23.391], [4.425, 3.258, 20.893], [6.379, 6.931, 24.917], [9.88, 6.934, 24.916], [4.636, 9.337, 22.906], [4.627, 4.085, 22.91], [2.88, 0.248, 23.39], [2.925, 10.41, 21.32], [9.532, 2.821, 20.456], [1.129, 1.36, 23.108], [4.673, 9.626, 20.676], [4.632, 8.082, 24.49], [9.723, 0.078, 21.309], [2.88, 9.375, 24.859], [8.13, 2.832, 24.487], [4.69, 6.281, 20.095], [5.944, 7.986, 21.005], [8.13, 4.09, 22.905], [6.384, 1.681, 24.915], [8.129, 8.082, 24.492], [9.878, 4.125, 24.862], [6.382, 0.245, 23.39], [2.626, 2.664, 21.301], [5.763, 6.871, 18.389], [10.254, 6.568, 19.503], [7.996, 4.502, 20.698], [7.106, 2.961, 16.415], [1.13, 2.833, 24.495], [3.641, 8.068, 19.988], [2.881, 5.495, 23.395], [9.875, 9.375, 24.863], [0.653, 8.264, 19.803], [3.281, 5.182, 21.105], [6.966, 4.177, 13.394], [8.596, 9.742, 10.23], [1.384, 1.339, 16.646], [7.148, 1.556, 18.742], [1.229, 0.61, 19.261], [7.286, 8.536, 17.024], [10.428, 9.64, 17.237], [2.418, 1.094, 13.011], [2.706, 5.66, 15.758], [2.773, 1.583, 11.175], [10.256, 5.085, 10.919], [2.696, 1.287, 18.142], [2.985, 9.885, 17.774], [6.936, 10.248, 17.779], [7.376, 5.794, 16.086], [8.239, 0.485, 16.486], [6.12, 9.92, 14.306], [3.974, 6.417, 13.462], [10.102, 5.978, 15.223], [5.441, 9.474, 18.78], [7.54, 6.57, 17.649], [4.317, 1.544, 19.358]]}, "structure_after_r2SCAN": {"cell_angstrom": [10.5, 10.5, 30.0], "elements": "O O O O O O O O O O Si O O Si O Si O Si Si Si O O Si O Si Si O O O O O O O O O Si Si Si Si O O O O Si Si Si Si O O O O O O Si O Si Si Si O Si Si O O O Si O O O O O O O O O Hf O O Hf O O O O Hf Hf O Hf Hf O O O O O O O Hf Hf Hf O O O Hf O O O O Hf O O O O O Hf Hf O O O O Hf O O O Hf Hf O O Hf Hf O O O Hf O Hf O O Hf Hf O Hf O Hf O O O Ba O O O O O Ba Ta O O O Ta O Ta O O Ba O Ba O Ta O", "tags": "1111110101100110011011001100011111101000000011001010110101000101010000002122121222221111211211111221122111122212122222112121221122222111112122111111111111111111111111", "positions_angstrom": [[4.615, 4.15, 12.358], [0.038, 4.496, 13.454], [10.217, 8.184, 12.468], [0.625, 0.509, 10.456], [4.331, 6.333, 10.845], [7.34, 1.801, 14.123], [4.453, 9.65, 6.843], [1.421, 10.13, 13.118], [8.537, 1.467, 6.395], [8.615, 6.952, 10.809], [3.755, 5.447, 12.128], [7.376, 3.233, 5.082], [0.946, 4.693, 7.084], [0.659, 2.619, 15.625], [6.118, 0.09, 10.7], [6.876, 3.673, 9.005], [5.668, 2.308, 6.607], [7.133, 9.3, 10.785], [1.463, 1.95, 10.334], [7.638, 4.477, 6.123], [7.625, 4.615, 10.102], [6.967, 2.122, 9.457], [7.037, 1.801, 5.867], [3.736, 7.984, 8.902], [7.986, 2.023, 15.556], [10.014, 10.171, 9.6], [4.227, 7.091, 6.496], [0.634, 2.072, 6.675], [2.06, 8.692, 6.977], [1.819, 7.676, 14.06], [0.897, 4.015, 16.385], [6.143, 8.164, 10.236], [10.274, 8.949, 14.955], [2.154, 5.178, 11.889], [9.372, 7.107, 17.646], [10.15, 5.696, 7.107], [3.123, 6.948, 14.746], [1.544, 3.213, 7.413], [5.978, 0.838, 9.254], [6.539, 0.26, 5.49], [0.088, 8.867, 8.809], [5.784, 6.479, 8.472], [7.687, 3.846, 7.621], [4.573, 2.698, 7.732], [8.697, 7.572, 12.33], [4.962, 7.211, 9.674], [0.469, 8.68, 7.227], [9.09, 5.178, 5.982], [8.254, 6.548, 13.429], [5.279, 3.87, 8.647], [7.563, 8.834, 12.294], [10.352, 9.984, 6.451], [0.928, 2.8, 11.633], [0.673, 8.782, 13.664], [9.738, 0.863, 8.582], [0.717, 4.407, 12.055], [5.798, 6.813, 6.865], [8.995, 5.551, 10.102], [4.536, 1.378, 8.688], [9.944, 0.983, 6.981], [3.575, 8.362, 7.313], [3.925, 0.882, 13.635], [6.461, 5.6, 6.036], [9.544, 2.494, 15.493], [6.073, 9.755, 6.706], [1.505, 2.325, 14.268], [9.519, 5.755, 8.6], [6.605, 8.215, 6.554], [3.15, 3.108, 7.072], [6.627, 10.364, 8.122], [1.504, 2.949, 9.0], [10.481, 7.232, 6.71], [4.488, 1.44, 23.036], [0.94, 5.238, 19.04], [0.986, 8.161, 24.426], [0.983, 9.415, 22.842], [8.34, 7.176, 20.238], [6.235, 5.577, 23.325], [3.96, 8.019, 15.695], [0.988, 6.69, 23.038], [6.234, 4.202, 24.796], [7.982, 9.417, 22.843], [9.735, 5.578, 23.325], [4.488, 2.91, 24.427], [3.566, 2.907, 17.022], [0.908, 3.776, 20.544], [7.614, 8.821, 20.884], [9.848, 5.343, 21.139], [7.985, 6.692, 23.035], [7.865, 5.12, 18.736], [8.056, 10.005, 19.273], [0.989, 4.164, 22.846], [6.11, 5.469, 21.19], [3.203, 6.445, 18.214], [2.438, 4.668, 17.509], [0.924, 9.98, 20.696], [3.945, 8.249, 17.708], [2.737, 1.762, 24.853], [2.735, 4.203, 24.804], [1.843, 3.066, 18.844], [7.952, 1.46, 20.419], [9.731, 1.763, 24.853], [2.737, 7.013, 24.853], [6.624, 2.928, 20.843], [6.387, 0.181, 21.217], [5.512, 2.71, 17.686], [4.711, 4.284, 19.062], [6.235, 9.453, 24.801], [7.986, 1.445, 23.027], [4.486, 6.692, 23.034], [5.435, 0.842, 16.791], [9.733, 0.327, 23.326], [4.281, 3.342, 20.823], [6.234, 7.011, 24.852], [9.735, 7.013, 24.851], [4.492, 9.416, 22.84], [4.483, 4.165, 22.844], [2.735, 0.327, 23.325], [2.781, 10.485, 21.261], [9.386, 2.918, 20.4], [0.985, 1.44, 23.042], [4.54, 9.743, 20.596], [4.487, 8.161, 24.425], [9.568, 0.145, 21.242], [2.736, 9.454, 24.794], [7.986, 2.911, 24.422], [4.56, 6.384, 20.042], [5.823, 8.096, 20.938], [7.986, 4.169, 22.84], [6.24, 1.76, 24.85], [7.985, 8.162, 24.426], [9.734, 4.205, 24.797], [6.238, 0.325, 23.325], [2.488, 2.754, 21.262], [5.653, 6.96, 18.342], [10.121, 6.665, 19.431], [7.871, 4.588, 20.634], [6.984, 3.076, 16.365], [0.986, 2.913, 24.43], [3.53, 8.171, 19.931], [2.736, 5.575, 23.33], [9.73, 9.454, 24.798], [0.535, 8.354, 19.722], [3.13, 5.276, 21.047], [6.752, 4.384, 13.547], [8.587, 9.732, 10.206], [1.243, 1.437, 16.627], [7.01, 1.651, 18.663], [1.078, 0.713, 19.218], [7.188, 8.63, 16.972], [10.282, 9.757, 17.205], [2.35, 1.252, 12.937], [2.626, 5.764, 15.721], [2.852, 1.47, 11.046], [10.213, 4.876, 10.866], [2.556, 1.38, 18.092], [2.842, 9.974, 17.748], [6.799, 10.35, 17.697], [7.227, 5.887, 16.011], [8.074, 0.583, 16.376], [6.026, 10.121, 14.167], [3.993, 6.444, 13.463], [10.107, 6.083, 15.188], [5.315, 9.567, 18.695], [7.414, 6.675, 17.566], [4.19, 1.619, 19.33]]}, "run_times": ["melt and quench of 2 cells with the learned potential PET-MAD, 64 runs (166 atoms): 1,967 to 9,373 s each on 4 vCPUs (AMD EPYC, Intel Xeon).", "r²SCAN relaxation, 128 runs (166 atoms): 128 to 1,095 s each on 16 vCPUs (AMD EPYC, Intel Xeon).", "HSE06 single point, 4 runs (166 atoms): 546 to 1,048 s each on 16 vCPUs (AMD EPYC, Intel Xeon)."]}